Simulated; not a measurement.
{"formula": "Ca3Mn2O7", "space_group": "Cmcm", "property": "relaxed structure and formation energy", "method": {"name": "r²SCAN+U (U = 1.7 eV on Mn)", "program": "dft", "known_error": "On oxides and halides with a U in our tests, it missed measured formation enthalpies by 0.03 eV per atom and volumes by 1% on average. Its competing phases and elements may have used any of our builds. Put on one zero, their energies agreed within 0.13 meV per atom in nine of ten, but about one magnetic run in fifty ended in another state."}, "notes": ["A learned potential took the relaxation's first steps, and DFT finished it. No distortion of lower symmetry was looked for, except any that an order of spins or orbitals brings, so the crystal may be unstable against one.", "The hull is built from a list of measured and predicted phases of these elements, in the same method. Most of those were relaxed by a learned potential and then loosely by DFT, which in a few left the potential's cell as it was.", "The energies of the metals with a U, and of O₂, F₂ and Cl₂, each have a shift that is fitted to measured formation enthalpies.", "A label such as Ca1 counts that element's sites, in the structure's order.", "The formation energy is relative to fcc Ca, Mn's fitted energy and O₂'s fitted energy.", "Its gap is called direct or indirect in the zone of the magnetic cell, which is twice as large as the crystal's primitive cell and folds its bands.", "In our tests on oxides, the gap in r²SCAN with a U missed measured ones by 0.5 eV on average, and was about as often too wide as too narrow.", "r²SCAN+U can choose the wrong magnetic order, or give one to a crystal that really has none."], "structure": {"cell": {"a": 19.068, "b": 5.318, "c": 5.237}, "sites": [["Ca", "4c", 0, 0.2447, 0.25], ["Ca", "8g", 0.1854, 0.2387, 0.25], ["Mn", "8g", 0.0986, 0.7482, 0.25], ["O", "4c", 0, 0.683, 0.25], ["O", "8e", 0.0849, 0, 0], ["O", "8e", 0.3886, 0, 0], ["O", "8g", 0.1964, 0.7999, 0.25]], "relaxed_in": "r²SCAN+U (U = 1.7 eV on Mn)", "before_relaxation": {"source": "a calculated one from the Materials Project", "space_group": "Cmcm", "cell": {"a": 19.274, "b": 5.44, "c": 5.336}, "sites": [["Ca", "4c", 0, 0.2411, 0.25], ["Ca", "8g", 0.1862, 0.2372, 0.25], ["Mn", "8g", 0.0989, 0.7482, 0.25], ["O", "4c", 0, 0.6681, 0.25], ["O", "8e", 0.0818, 0, 0], ["O", "8e", 0.3838, 0, 0], ["O", "8g", 0.1968, 0.8104, 0.25]]}}, "values": {"formation_energy_eV_per_atom": -2.678, "energy_above_hull_meV_per_atom": 10, "band_gap_eV": 1.57, "gap_is_direct": true, "least_direct_gap_eV": 1.57, "density_g_per_cm3": 4.28, "volume_Å3_per_atom": 11.06, "magnetic_order": "antiferromagnetic", "kind_of_order_is_decided_in_this_method": true, "net_moment_μB_per_formula_unit": 0.0, "dimensions_of_bonding": 3, "is_polar": false, "nearest_neighbours_Å": {"Mn–O": 1.87, "Ca–O": 2.28}, "neighbours": {"Ca1": "11 O at 2.33 to 2.84 Å [1 more O at 2.99 Å]", "Ca2": "9 O (8 at 2.28 to 2.64 and 1 at 2.99 Å)", "Mn": "6 O at 1.87 to 1.91 Å [MnO₆ octahedron]", "O1": "2 Mn at 1.91 Å (159° apart) and 3 Ca (1 at 2.33 and 2 at 2.65 Å)", "O2": "2 Mn at 1.89 Å (164° apart) and 4 Ca (2 at 2.46 and 2 at 2.64 Å)", "O3": "2 Mn at 1.87 Å (165° apart) and 4 Ca (2 at 2.37 and 2 at 2.84 Å)", "O4": "1 Mn at 1.88 Å and 5 Ca (2 at 2.28 to 2.34, 2 at 2.63 and 1 at 2.99 Å)"}, "shortest_distances_of_other_pairs_Å": {"Ca–Mn": 3.09, "Ca–Ca": 3.53, "Mn–Mn": 3.72}, "lowest_mixture_of_other_formulas": [{"formula": "Ca2MnO4", "space_group": "I4_1/acd", "share_of_atoms": 0.729, "formation_energy_eV_per_atom": -2.784, "structure_is_from": "the Materials Project"}, {"formula": "Ca2Mn3O8", "space_group": "C2/m", "share_of_atoms": 0.271, "formation_energy_eV_per_atom": -2.432, "structure_is_from": "the Materials Project"}], "energy_above_that_mixture_meV_per_atom": 10}, "measured": ["Measured on Ca3Mn2O7 (Cmc21): band gap 1.29 eV (polycrystal, 295 K, diffuse reflectance).", "Measured: volume 11.21 Å³/atom (diffraction)."], "notes_on_the_results": {"notes": ["Through its 11 O, Ca1 shares faces with 4 Ca and 6 Mn, edges with 2 Ca and 2 Mn, and corners with 10 Ca. Through its 9 O, Ca2 shares faces with 5 Ca and 4 Mn, edges with 4 Ca, and corners with 8 Ca and 1 Mn. Through its 6 O, Mn shares faces with 7 Ca, an edge with 1 Ca, and corners with 1 Ca and 5 Mn (Mn–O–Mn 159 to 165°).", "Another structure of this formula, a measured one (COD 2012432) in space group Cmc2_1, lies 5 meV per atom below the crystal, which counts as a tie, and has nearly the same volume.", "The relaxed crystal is itself among the listed phases, one from the Materials Project, and the Materials Project or the COD lists a sample in its space group.", "Occupations of the d shells' natural orbitals, out of 1 for each spin, with U = 1.7 eV on Mn: Mn, majority 0.99 × 3, 0.48, 0.44 and minority 0.33, 0.31, 0.16 × 2, 0.15."]}, "run_times": {"relaxation_and_ground_state": ["The learned potential PET-OMat, first guess at the structure, which DFT may not use (24 atoms): 13 s on 4 vCPUs (AMD EPYC).", "r²SCAN+U single point, 4 runs (24 atoms, spin-polarised): from 19 s to 38 s (both of those: 64 k-points, light settings) on 4 vCPUs (AMD EPYC), summing to 1.8 min.", "r²SCAN+U single point, 22 runs (spin-polarised): from 9 s (24 atoms, 72 k-points, light settings) to 41 s (48 atoms, 72 k-points) on 16 vCPUs (AMD EPYC), summing to 6.5 min.", "r²SCAN+U relaxation, 2 runs (spin-polarised): 17 s (24 atoms, 64 k-points, 5 steps) and 23 s (48 atoms, 18 k-points, 6 steps) on 16 vCPUs (AMD EPYC).", "r²SCAN+U single point (24 atoms, 64 k-points, light settings): 26 s on 4 vCPUs (AMD EPYC).", "r²SCAN+U single point with band energies, 2 runs (48 atoms, 72 k-points, spin-polarised): 34 s (bands at 10 k-points) and 56 s (bands at 42 k-points) on 16 vCPUs (AMD EPYC).", "Together these used 2.5 vCPU-hours."]}}